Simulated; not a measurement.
{"formula": "Zr4GaC2P", "space_group": "P-6m2", "property": "orbital make-up of the electronic states", "method": {"name": "r²SCAN, with Löwdin's projections of the states", "program": "our DFT code", "known_error": "In our tests on 61 crystals, our DFT code and VASP agreed within 0.05 eV on a centre and 1 point on a share nine times in ten, but another choice of orbitals often changes a share by 10 to 60% of itself, and typically moves a centre by 0.1 eV, or by 0.3 for an early metal's d and 0.7 for a metal's p."}, "notes": ["Our DFT code projects the states on free atoms' orbitals, made orthogonal by Löwdin's method, and our own script averages over energy, so counts and shares are approximate.", "A shell's centre is the mean energy of the middle 80% of its filled states, over all its element's atoms, and its marks are the means around their 10% and 90% points. Its count includes its share of the bonds, so a formally empty shell has one too.", "Energies are from the Fermi level, and states are counted down to −17 eV. A shell may have gaps between its marks, so its centre is a mean and needn't be a level. Weight in a distant band can pull a mark far out, and the centre too.", "Densities of states are of both spins, and are converged to about 5%, except beside narrow peaks and in dips. Those at the Fermi level are averaged over about 0.1 eV, so beside a steep edge they take in its tail.", "The rest of the states lies in shells that aren't named, such as most elements' outer s, or in no orbital, as between the atoms. Most metals' empty p shells aren't projected on, so their neighbours' counts and shares take in part of that weight."], "values": {"filled_shells": {"Zr 4d": {"electrons_per_atom": 2.9, "centre_eV": null, "lower_mark_eV": null, "upper_mark_eV": -0.5}, "Ga 4s": {"electrons_per_atom": 1.3, "centre_eV": -5.7, "lower_mark_eV": -7.5, "upper_mark_eV": -3.0}, "Ga 4p": {"electrons_per_atom": 2.2, "centre_eV": -1.68, "lower_mark_eV": -5.5, "upper_mark_eV": -0.5}, "C 2p": {"electrons_per_atom": 3.3, "centre_eV": -2.95, "lower_mark_eV": -4.2, "upper_mark_eV": -1.9}, "P 3p": {"electrons_per_atom": 3.8, "centre_eV": -2.93, "lower_mark_eV": -4.8, "upper_mark_eV": -0.9}}, "states_at_the_fermi_level_per_eV_per_atom": 0.34, "mean_states_per_eV_per_atom_in_ranges_from_the_fermi_level": {"−1.5 to 0 eV": 0.52, "−0.3 to 0 eV": 0.37, "0 to 0.3 eV": 0.36, "0 to 1.5 eV": 0.3}, "shares_at_the_fermi_level_percent": {"Zr 4d": 78, "Ga 4p": 8, "P 3p": 5, "C 2p": 4, "Ga 4s": 1, "the rest": 4}, "states_at_the_fermi_level_per_eV_per_atom_of_its_element": {"Zr 4d": 0.54, "Ga 4s": 0.019, "Ga 4p": 0.22, "C 2p": 0.06, "P 3p": 0.13}}, "structure": {"cell": {"a": 3.408, "c": 13.061}, "sites": [["Zr", "2g", 0, 0, 0.3634], ["Zr", "2h", "1/3", "2/3", 0.1684], ["Ga", "1a", 0, 0, 0], ["C", "2i", "2/3", "1/3", 0.2633], ["P", "1d", "1/3", "2/3", 0.5]], "relaxed_in": "r²SCAN", "starting_structure": "a calculated one from the Open Quantum Materials Database"}, "ground_state": {"method": "r²SCAN", "program": "our DFT code", "energy_above_hull_meV_per_atom": 51, "magnetic_order": "none"}, "notes_on_the_results": {"notes": ["Part of Zr 4d lies far down, among the s bands, which pull its lower mark down to −7.8 eV, and can pull its centre too, which comes out at −2.64 eV, so neither is given as a value.", "Within 1.5 eV of the Fermi level the density of states, per eV and atom and averaged over about 0.1 eV, is highest (1.00) at −1.05 eV. It stays above half of that from −1.18 to −0.48 eV. Within 1.5 eV of the Fermi level it is lowest (0.15) at +0.75 eV."]}, "run_times": {"this_property": ["Our DFT code, r²SCAN single point with density of states (8 atoms, 432 k-points, 2,420-point k-mesh for the density of states): 53 s on 4 vCPUs (AMD EPYC)."]}}